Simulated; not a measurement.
{"material": "LuCu2In", "space_group": "Fm-3m (225)", "method": "Plane-wave PAW DFT in our DFT code, on a perfect, fully ordered crystal, which may really be disordered, or stable only at another pressure or temperature. The main method, r²SCAN, relaxed it at 0 K within its space group, and searched its primitive cell for a lower electronic or magnetic state. Its Fermi surface is in r²SCAN, PBEsol, LAK (the meta-GGA of Lebeda, Aschebrock and Kümmel), HSE06 and r²SCAN with spin–orbit coupling, all from that structure and any moments, with no further search. Spin–orbit coupling is left out unless it's named. The interpolated bands were cut into sheets at a row of energies, for a thermal mean at 295 K, and Chambers's formula was summed over the electrons' semiclassical orbits on them, without magnetic breakdown. Except in any section on phonons, the scattering isn't calculated. Every state is assumed to have either the same mean free path λ or the same relaxation time, whose size then cancels from the weak-field Hall coefficient. In r²SCAN with spin–orbit coupling the sheets are the program's coarser ones, since the run with the usual ones failed. The Hall tensors for assumed scattering in r²SCAN with spin–orbit coupling, at 295 K, and any bands' parts of them, come instead from further runs, in which our own code summed the weak-field limit of Chambers's formula over the sheets' triangles, with no orbits. Those sheets were cut at the usual accuracy.", "definitions": "The Hall tensor R is that of E = (R B) × J, and is negative for electrons. Its mean is a third of its trace. The Hall density is 1/|eR|, from that mean, and counts the carriers only for a single round pocket. ρλ is the resistivity times an equal path, and its mean is that of the mean conductivity. The Hall mobility is the size of the mean R over the mean resistivity, so in an anisotropic metal it mixes directions. It's left out where the anisotropy is extreme, or puts it above the mobility for every choice of axes. The ballistic conductance is per area of the named plane. x lies along a, y in the plane of a and b, and z at right angles to both.", "tests": "Our tests, as shares of a Hall tensor's largest component (or of 0.5e-10 m³/C, if that is more), for assumed scattering: in the main method, finer meshes and sheets moved about 4,000 metals' tensors at 0 K by a median 0.3%, about one in 100 by over 10%, and the worst by 56%. Our own sum over the triangles stands in for the orbits where the usual sheets failed, where ρλ differs over tenfold between directions, or where the tensors at 0 and 295 K lie very far apart. In PBEsol, VASP with BoltzTraP2 repeated 131 cells of up to 8 atoms within a median 2.5% for equal paths and 5% for equal times, though a tenth were over about 20% off, and the worst 73%. The finer settings moved the mean transverse magnetoresistance at 100 T nm by a median 0.3% of itself and up to 20%, where it's over 0.001%. HSE06's k-mesh is twice as coarse as the others', and neither it nor the phonons' meshes were tested.", "lab_check": "Our Hall coefficients missed their lab check, which was fixed beforehand for equal paths. In 15 nonmagnetic compounds at room temperature, two of them silicides and none an aluminide, the main method's differed from the measured ones by a median 59%, with one sign wrong, and 5 of 14 elements' signs were wrong too. For equal times the compounds' differed by 57%, with no sign wrong. With the phonons' own scattering they differed by 39%, with no sign wrong, in the 14 that gave a value. Most of the measurements are of films or were read off figures, and three doubtful ones were left out. Other studies of three of our worst misses, which we looked for only afterwards, differ from those used by up to tenfold and lie nearer to ours, so these figures may overstate our errors up to twofold.", "series": ["Crystals in Fm-3m with 2 Cu, 1 In and 1 X in the primitive cell: Hall coefficients", "Crystals in Fm-3m with 1 In, 1 Lu and 2 X in the primitive cell: Hall coefficients"], "doubts": ["Some of these results are doubtful; see the notes after them."], "with_the_phonons'_scattering": {"method": "The linearised Boltzmann equation was solved at 295 K, at each functional's own 0 K lattice and without spin–orbit coupling, with harmonic phonons and their couplings from density-functional perturbation theory. It leaves out thermal expansion, anharmonicity, defects and all other scattering. The mean free path is ρλ over the resistivity, averaged over three axes.", "doubts": ["Some of these results are doubtful; see the notes after them."], "by_method": {"r²SCAN": {"Hall_coefficient_1e-10_m3_C": -0.047, "resistivity_uohm_cm": 14.0, "mean_free_path_nm": 9.81, "cell_lengths_A": [6.493, 6.493, 6.493]}, "PBEsol": {"Hall_coefficient_1e-10_m3_C": 0.228, "resistivity_uohm_cm": 13.8, "mean_free_path_nm": 9.55, "Hall_mobility_cm2_V_s": 1.6, "cell_lengths_A": [6.448, 6.448, 6.448]}, "RPBE": {"Hall_coefficient_1e-10_m3_C": -0.183, "resistivity_uohm_cm": 15.0, "mean_free_path_nm": 9.17, "Hall_mobility_cm2_V_s": 1.2, "cell_lengths_A": [6.648, 6.648, 6.648]}}, "the_resistivity's_lab_check": "This method missed its lab check. At room temperature the main method differed from the measured phonon-limited resistivities of 10 compounds by a factor of 1.6 on average (7 too low). Studies of one compound can differ by 70%. It differed from 16 less certain values, most of which include defects' resistance, by a factor of 1.9 on average (15 too low).", "notes_on_the_results": {"doubts": ["In r²SCAN, PBEsol and RPBE the program puts the Hall tensor's numerical error at over 5%.", "With the phonons' scattering, the methods disagree on the mean Hall coefficient's sign."]}}, "Hall_coefficient_at_295_K_for_assumed_scattering_1e-10_m3_C": {"r²SCAN": {"equal_mean_free_paths": 0.905, "equal_relaxation_times": -0.152}, "PBEsol": {"equal_mean_free_paths": 0.912, "equal_relaxation_times": -0.038}, "LAK": {"equal_mean_free_paths": 1.53, "equal_relaxation_times": -0.038}, "HSE06": {"equal_mean_free_paths": -0.145, "equal_relaxation_times": -0.609}, "r²SCAN with spin–orbit coupling": {"equal_mean_free_paths": 0.864, "equal_relaxation_times": -0.143}}, "its_mean_for_equal_paths": {"sign": "The methods disagree on its sign.", "range_across_methods_1e-10_m3_C": 1.68, "as_percent_of_their_mean_size": 190.0, "equal_times_give_the_opposite_sign_in": ["r²SCAN", "r²SCAN with spin–orbit coupling"]}, "by_band_in_r²SCAN_for_equal_paths": {"about": "The bands near the Fermi level, upwards in energy, but for those with next to no part. Two that a screw axis sticks together on a face of the zone count as one.", "bands": [{"percent_of_the_conductivity": 0.1, "part_of_the_mean_Hall_coefficient_1e-10_m3_C": 0.095}, {"percent_of_the_conductivity": 55.9, "part_of_the_mean_Hall_coefficient_1e-10_m3_C": 3.62}, {"percent_of_the_conductivity": 44.0, "part_of_the_mean_Hall_coefficient_1e-10_m3_C": -2.81}]}, "magnetoresistance": {"about": "The rise of the resistivity in a field, in % and to no finer than 0.001, for equal paths. It depends only on the field times the path. A mean is over fields and currents along x, y and z. These values have no lab check.", "transverse_mean": {"r²SCAN": {"100 T nm": 1.3, "1000 T nm": 47.0}, "PBEsol": {"100 T nm": 1.4, "1000 T nm": 47.0}, "LAK": {"100 T nm": 1.2, "1000 T nm": 47.0}, "HSE06": {"100 T nm": 1.7, "1000 T nm": 50.0}, "r²SCAN with spin–orbit coupling": {"100 T nm": 1.3, "1000 T nm": 47.0}}, "longitudinal_mean": {"r²SCAN": {"100 T nm": 0.81, "1000 T nm": 14.0}, "PBEsol": {"100 T nm": 0.83, "1000 T nm": 15.0}, "LAK": {"100 T nm": 0.63, "1000 T nm": 11.0}, "HSE06": {"100 T nm": 1.1, "1000 T nm": 18.0}, "r²SCAN with spin–orbit coupling": {"100 T nm": 0.79, "1000 T nm": 14.0}}}, "Fermi_surface": {"r²SCAN": {"rho_lambda_1e-16_ohm_m2": 13.7, "mean_speed_1e5_m_s": 7.9, "ballistic_conductance_1e15_S_m2": {"(001)": 0.527, "(110)": 0.536, "(111)": 0.573}}, "PBEsol": {"rho_lambda_1e-16_ohm_m2": 13.3, "mean_speed_1e5_m_s": 7.56, "ballistic_conductance_1e15_S_m2": {"(001)": 0.546, "(110)": 0.553, "(111)": 0.589}}, "LAK": {"rho_lambda_1e-16_ohm_m2": 14.2, "mean_speed_1e5_m_s": 7.79, "ballistic_conductance_1e15_S_m2": {"(001)": 0.507, "(110)": 0.519, "(111)": 0.555}}, "HSE06": {"rho_lambda_1e-16_ohm_m2": 15.3, "mean_speed_1e5_m_s": 9.0, "ballistic_conductance_1e15_S_m2": {"(001)": 0.471, "(110)": 0.48, "(111)": 0.513}}, "r²SCAN with spin–orbit coupling": {"rho_lambda_1e-16_ohm_m2": 13.8, "mean_speed_1e5_m_s": 7.83, "ballistic_conductance_1e15_S_m2": {"(001)": 0.525, "(110)": 0.533, "(111)": 0.57}}}, "at_0_K": {"Hall_coefficient_1e-10_m3_C": {"r²SCAN": {"equal_mean_free_paths": 0.539, "equal_relaxation_times": -0.147}}, "largest_change_of_a_component_with_finer_meshes_and_sheets_in_r²SCAN": {"equal_mean_free_paths": {"1e-10_m3_C": 0.008, "percent_of_the_largest_component": 1.4}, "equal_relaxation_times": {"1e-10_m3_C": 0.003, "percent_of_the_largest_component": 2.4}}}, "copper_calculated_likewise": {"Hall_coefficient_at_295_K_1e-10_m3_C": {"with_the_phonons'_scattering": {"r²SCAN": -0.399, "PBEsol": -0.389, "RPBE": -0.477}, "equal_mean_free_paths": {"r²SCAN": -0.357, "PBEsol": -0.358, "LAK": -0.35, "HSE06": -0.375}, "equal_relaxation_times": {"r²SCAN": -0.452, "PBEsol": -0.453, "LAK": -0.444, "HSE06": -0.472}}, "transverse_magnetoresistance_at_100_T_nm_percent": {"r²SCAN": 0.027, "PBEsol": 0.027, "LAK": 0.027, "HSE06": 0.028}}, "structure_in_r²SCAN": {"conventional_cell": {"lengths_A": [6.4931, 6.4931, 6.4931], "angles_deg": [90.0, 90.0, 90.0]}, "primitive_vectors_A": [[0.0, 3.2465, 3.2465], [3.2465, 0.0, 3.2465], [3.2465, 3.2465, 0.0]], "fractional_sites": [["Lu", 0.0, 0.0, 0.0], ["Cu", 0.25, 0.25, 0.25], ["Cu", 0.75, 0.75, 0.75], ["In", 0.5, 0.5, 0.5]]}, "notes_on_the_results": {"doubts": ["The mean Hall coefficient's sign depends on the scattering: r²SCAN's for equal paths is the opposite of that for equal times and the phonons' own scattering in RPBE, and so may be wrong.", "In r²SCAN its bands' parts of the mean Hall coefficient for equal paths nearly cancel, so unequal scattering could change even its sign."]}, "run_times": ["r²SCAN relaxation of the crystal, with a search for lower electronic states, in our DFT code (4 atoms): 59 s on 32 vCPUs (Intel Xeon).", "r²SCAN Fermi sheets at 295 K, with their orbits in a magnetic field, in our DFT code (4 atoms): 204 s on 16 vCPUs (AMD EPYC).", "r²SCAN Fermi sheets at 0 K, with their orbits in a magnetic field, in our DFT code, 2 runs (4 atoms): 28 to 39 s each on 16 vCPUs (AMD EPYC 9755, Intel Xeon).", "PBEsol Fermi sheets at 295 K, with their orbits in a magnetic field, in our DFT code (4 atoms): 268 s on 16 vCPUs (Intel Xeon).", "LAK Fermi sheets at 295 K, with their orbits in a magnetic field, in our DFT code (4 atoms): 339 s on 16 vCPUs (Intel Xeon).", "HSE06 Fermi sheets at 295 K, with their orbits in a magnetic field, in our DFT code (4 atoms): 268 s on 16 vCPUs (Intel Xeon).", "r²SCAN with spin–orbit coupling Fermi sheets at 295 K, with their orbits in a magnetic field, in our DFT code, in which at least one calculation stopped for want of memory: 79 s on 16 vCPUs (Intel Xeon).", "r²SCAN with spin–orbit coupling Fermi sheets at 295 K, with their orbits in a magnetic field, in our DFT code (4 atoms): 20 s on 16 vCPUs (AMD EPYC).", "r²SCAN phonons and their Hall coefficient, in our DFT code (4 atoms): 645 s on 32 vCPUs (Intel Xeon).", "PBEsol relaxation of the crystal, with a search for lower electronic states, in our DFT code (4 atoms): 21 s on 32 vCPUs (AMD EPYC).", "PBEsol phonons and their Hall coefficient, in our DFT code (4 atoms): 713 s on 32 vCPUs (Intel Xeon).", "RPBE relaxation of the crystal, with a search for lower electronic states, in our DFT code (4 atoms): 37 s on 32 vCPUs (AMD EPYC 9755).", "RPBE phonons and their Hall coefficient, in our DFT code (4 atoms): 683 s on 32 vCPUs (Intel Xeon).", "r²SCAN with spin–orbit coupling Fermi sheets at 295 K, for the sum over their triangles, in our DFT code, 2 runs (4 atoms): 34 to 121 s each on 16 vCPUs (AMD EPYC)."]}